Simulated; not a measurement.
{"formula": "ScPoI", "space_group": "Pmmn", "property": "relaxed structure and formation energy", "method": {"name": "r²SCAN+rVV10", "program": "our DFT code", "known_error": "On layered crystals in our tests, it missed measured formation enthalpies by 0.08 eV per atom and volumes by 1.9% on average."}, "notes": ["The values with spin–orbit coupling rest on a further run, with no atom moved. All the others leave it out. In our tests on six compounds, our DFT code and VASP differed by 0.01 eV per atom on average in the coupling's effect on the formation energy.", "The hull is built from a list of measured and predicted phases of these elements, in the same method. Most of those were relaxed by a learned potential and then loosely by DFT, which in a few left the potential's cell as it was.", "In our tests the cohesive energies of 22 transition metals missed by 0.4 eV per atom on average, and a compound carries its elements' errors in proportion.", "Without spin–orbit coupling, which lowers free atoms of Tl, Pb, Bi and Po, the cohesive energy is too high.", "The density takes Po's mass number as 209.", "Our list of phases has no other structure of this formula, so none was compared.", "Nearly all the compounds of Po from which the hull is built are copies of like elements' compounds, so a missing competing phase is likelier than usual.", "Polonium has no stable isotope, so this crystal is radioactive.", "Its two gaps alone don't show whether spin–orbit coupling has inverted the bands.", "Without spin–orbit coupling, the gap in r²SCAN+rVV10 of a compound of Pb, Bi or Po can be far wider than the real one, as it is in PbTe and Bi₂Te₃.", "With spin–orbit coupling a gap in r²SCAN+rVV10 is usually too narrow, unless the bands are inverted, so it needn't be nearer the real one than the gap without."], "caution": "Some of these results are doubtful; see the notes after them.", "structure": {"origin_choice": 2, "cell": {"a": 4.12, "b": 5.991, "c": 8.464}, "sites": [["Sc", "2a", 0.25, 0.25, 0.1279], ["Po", "2b", 0.25, 0.75, 0.1288], ["I", "2b", 0.25, 0.75, 0.6315]], "relaxed_in": "r²SCAN+rVV10", "before_relaxation": {"source": "a guess, made by putting other elements into another crystal's structure, with its cell estimated from like compounds, by learned potentials and a fit to DFT's volumes", "space_group": "Pmmn", "origin_choice": 2, "cell": {"a": 4.136, "b": 5.957, "c": 9.427}, "sites": [["Sc", "2a", 0.25, 0.25, 0.1229], ["Po", "2b", 0.25, 0.75, 0.1078], ["I", "2b", 0.25, 0.75, 0.6625]]}}, "values": {"formation_energy_eV_per_atom": -1.247, "energy_above_hull_meV_per_atom": 11, "cohesive_energy_eV_per_atom": 3.95, "band_gap_eV": 0.61, "gap_is_direct": false, "least_direct_gap_eV": 0.64, "density_g_per_cm3": 6.06, "volume_Å3_per_atom": 34.81, "magnetic_order": "none", "formation_energy_with_spin_orbit_eV_per_atom": -1.175, "band_gap_with_spin_orbit_eV": 0.13, "least_direct_gap_with_spin_orbit_eV": 0.18, "dimensions_of_bonding": 2, "is_polar": false, "nearest_neighbours_Å": {"Sc–I": 2.9, "Sc–Po": 2.99}, "neighbours": {"Sc": "2 I at 2.90 Å and 4 Po (2 at 2.99 and 2 at 3.00 Å)", "Po": "4 Sc (2 at 2.99 and 2 at 3.00 Å)", "I": "2 Sc at 2.90 Å (91° apart)"}, "lowest_mixture_of_other_formulas": [{"formula": "Sc2Po3", "space_group": "P-1", "share_of_atoms": 0.556, "formation_energy_eV_per_atom": -1.115, "structure_is_by_analogy": true}, {"formula": "ScI3", "space_group": "R-3", "share_of_atoms": 0.444, "formation_energy_eV_per_atom": -1.437, "structure_is_by_analogy": true}], "energy_above_that_mixture_meV_per_atom": 11}, "notes_on_the_results": {"notes": ["DFT reaches this structure both by itself and after a learned potential has taken the relaxation's first steps. No distortion of lower symmetry was looked for, except any that an order of spins or orbitals brings, so the crystal may be unstable against one.", "With a gap as narrow as this crystal's, r²SCAN+rVV10 can put the wrong valley lowest, as it does in Ge.", "The strongest bonds, judged by their lengths, form layers, and the shortest contact between those is Po–I at 4.26 Å.", "The formation energy is relative to hcp Sc (ferromagnetic in r²SCAN+rVV10, unlike the real metal; the moments lower that metal by about 40 meV per Sc atom), simple cubic Po and solid I₂.", "No moments survive from a start with parallel spins.", "The band gap is indirect, from Γ to the zone-boundary point k = (0.5, 0, 0). The least direct gap lies at Γ. Here k is in the reciprocal axes of the conventional cell."]}, "run_times": {"relaxation_and_ground_state": ["The learned potential PET-MAD, first guess at the structure, which DFT may not use (6 atoms): 15 s on 4 vCPUs (AMD EPYC).", "Our DFT code, r²SCAN+rVV10 single point, 5 runs (6 atoms): from 15 s (60 k-points) to 63 s (40 k-points, spin-polarised) on 4 vCPUs (Intel Xeon), summing to 3.7 min.", "Our DFT code, r²SCAN+rVV10 relaxation, 3 runs (6 atoms): from 73 s (48 k-points, 7 steps) to 4.8 min (96 k-points, 16 steps) on 4 vCPUs (Intel Xeon), summing to 7.8 min.", "Our DFT code, r²SCAN+rVV10 relaxation (6 atoms, 200 k-points, 4 steps): 20 s on 16 vCPUs (AMD EPYC).", "Our DFT code, r²SCAN+rVV10 single point with band energies (6 atoms, 108 k-points, bands at 138 k-points): 14 s on 16 vCPUs (Intel Xeon).", "Our DFT code, r²SCAN+rVV10 single point with band energies, 2 runs (6 atoms, 108 k-points): 30 s (bands at 8 k-points) and 31 s (bands at 7 k-points) on 4 vCPUs (Intel Xeon).", "Our DFT code, r²SCAN+rVV10+SOC single point with band energies, 2 runs (6 atoms, 60 k-points): 43 s (bands at 14 k-points) and 3.2 min (with a search for the band edges over many further k-points) on 16 vCPUs (Intel Xeon).", "Together these used 2.0 vCPU-hours."]}}